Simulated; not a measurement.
{"formula": "Li4ZnReO6", "space_group": "C2", "property": "orbital make-up of the electronic states", "method": {"name": "r²SCAN, with Löwdin's projections of the states", "program": "our DFT code", "known_error": "In our tests on 61 crystals, our DFT code and VASP agreed within 0.05 eV on a centre and 1 point on a share nine times in ten, but another choice of orbitals often changes a share by 10 to 60% of itself, and typically moves a centre by 0.1 eV, or by 0.3 for an early metal's d and 0.7 for a metal's p."}, "notes": ["Our DFT code projects the states on free atoms' orbitals, made orthogonal by Löwdin's method, and our own script averages over energy, so counts and shares are approximate.", "A shell's centre is the mean energy of the middle 80% of its filled states, over all its element's atoms, and its marks are the means around their 10% and 90% points. Its count includes its share of the bonds, so a formally empty shell has one too.", "What a shell has below the lowest energy that is counted, as in the 2s bands of N, O and F, is left out, so its count can be short.", "In our tests against measurement (in arXiv:1505.05245 and arXiv:2007.11150), r²SCAN put the d states of Zn and Cd 1.6 to 3.2 eV too high.", "Energies are from the valence-band top, and states are counted down to −12 eV, or −17 for Zn 3d. A shell may have gaps between its marks, so its centre is a mean and needn't be a level. Weight in a distant band can pull a mark far out, and the centre too.", "The shares of the highest filled and the lowest empty state are means over any states that are degenerate with them. Those within 0.3 eV can differ, since a flatter band nearby can outweigh that state.", "The rest of the states lies in shells that aren't named, such as most elements' outer s, or in no orbital, as between the atoms. Most metals' empty p shells aren't projected on, so their neighbours' counts and shares take in part of that weight.", "These states are calculated without spin–orbit coupling, which would split Re 5d.", "The remaining notes are on the crystal's structure and ground state.", "The magnetic orders were compared without spin–orbit coupling, which is strong on Re, and can change which is lowest.", "r²SCAN can choose the wrong magnetic order, or give one to a crystal that really has none."], "caution": "The crystal's structure or ground state is in some doubt; see the notes after the results.", "structure": {"cell": {"a": 5.097, "b": 8.951, "c": 5.043, "beta": 109.4}, "sites": [["Li", "2a", 0, 0, 0], ["Li", "2a", 0, 0.314, 0], ["Li", "2a", 0, 0.6767, 0], ["Li", "2b", 0, 0.17, 0.5], ["Zn", "2b", 0, 0.8265, 0.5], ["Re", "2b", 0, 0.4985, 0.5], ["O", "4c", 0.2273, 0.4973, 0.2757], ["O", "4c", 0.2306, 0.6542, 0.7383], ["O", "4c", 0.2357, 0.3439, 0.7382]], "relaxed_in": "r²SCAN", "starting_structure": "a calculated one from the Open Quantum Materials Database"}, "values": {"filled_shells": {"Zn 3d": {"electrons_per_atom": 9.9, "centre_eV": -6.14, "lower_mark_eV": -7.2, "upper_mark_eV": -3.7}, "Re 5d": {"electrons_per_atom": 4.1, "centre_eV": -6.14, "lower_mark_eV": -7.7, "upper_mark_eV": -0.9}, "O 2p": {"electrons_per_atom": 5.1, "centre_eV": -4.37, "lower_mark_eV": -7.2, "upper_mark_eV": -2.4}}, "shares_within_0.3_eV_of_the_valence_band_top_percent": {"Re 5d": 55, "O 2p": 38, "Zn 3d": 1, "the rest": 7}, "shares_within_0.3_eV_of_the_conduction_band_bottom_percent": {"Re 5d": 57, "O 2p": 36, "the rest": 6}, "shares_of_the_highest_filled_state_percent": {"Re 5d": 53, "O 2p": 41, "the rest": 5}, "shares_of_the_lowest_empty_state_percent": {"Re 5d": 58, "O 2p": 34, "the rest": 7}}, "ground_state": {"method": "r²SCAN", "program": "our DFT code", "energy_above_hull_meV_per_atom": 56, "magnetic_order": "antiferromagnetic"}, "notes_on_the_results": {"notes": ["The remaining notes are on the crystal's structure and ground state.", "Without a U, the gap in r²SCAN of a compound with moments on an open d shell can be several times too narrow."]}, "run_times": {"this_property": ["Our DFT code, r²SCAN single point with density of states (24 atoms, 147 k-points, 1,014-point k-mesh for the density of states, spin-polarised): 3.2 min on 16 vCPUs (Intel Xeon)."]}}